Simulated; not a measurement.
{"material": "amorphous SiO₂/largely crystalline HfO₂ with an oxide layer of 75% P and 25% Nd", "family": "dipole layers between amorphous silica and largely crystalline hafnia", "design": {"dopant": "P", "codopant": "Nd", "share": 25}, "added_cations_1e14_per_cm2": {"Nd": 1.81, "P": 5.44}, "method": "Learned potentials made this structure. NEP89 quenched the two films, and PET-MAD relaxed them, and then, with every mass set to 25 u, melted the middle of the stack at 5000 K, held it at 3200 K for 4.5 ps, cooled it to 1400 K in 9 ps and then to 100 K, and relaxed it. r²SCAN in our DFT code at 500 eV (PAW, Γ point, dipole correction) then relaxed it for up to 12 steps, towards 0.12 eV/Å. Atoms tagged 0 stayed where the potentials put them, and those tagged 2 moved as one body. The undoped stacks' and crystalline oxides' values were calculated beforehand in our DFT code, with the same PAW files. A threshold shift is the vacuum step of a blank, which is the same stack with a layer of HfO₂, less this stack's. The learned potential is poor for open 4f shells, so it melted La in place of Nd, and only the DFT relaxation tells the two apart. There Nd is trivalent, with its 4f electrons held in the core, so their levels are left out of the gap. In trials with P alone, no chain of bonds joined the silica to the hafnia in 3 of 16 cells. The shift of such a cell is that of two separate faces with the oxide between them, and not of a bonded gate stack.", "check_against_measurements": "This method missed its check: for six elements, differences between mean shifts were 0.32 V off, where 0.25 was allowed and predicting no change gives 0.44. That supports a large change's direction, and not its size. The other quantities are unchecked. No measured shift was compared for Nd. No measured shift was compared for P.", "limits": "There is no silicon channel, gate metal or fixed charge, and the layer was put at the interface by hand. The potentials have no explicit long-range electrostatics. PET-MAD's energies favour large dipoles more than r²SCAN's do, so it probably exaggerates differences between layers. The slab's free faces can set its gap. The melt's height is fixed by an assumed volume for each oxide, which the added thickness mostly repeats.", "note": "This is one small glass. Its step scatters from glass to glass by 0.6 to 1.2 V, depending on the layer, so only the mean of many is a prediction. A state's shares are as our DFT code divides it among the atoms, and another division would give other shares.", "caution": "Some of these results are doubtful; see the notes after them.", "zero_of_the_shifts": "The blank only adds HfO₂ to HfO₂, which should shift nothing, yet its vacuum step lies 0.26 ± 0.05 V from that of the stack with no layer, for an unknown cause. So the zero of these shifts is unsure by about that much, and those from the blank were mostly more negative than the measured ones.", "threshold_shift_of_all_cells_V": {"mean": -0.706, "standard_error": 0.099, "cells": 126, "mean_from_the_stack_with_no_layer": -0.432}, "r2SCAN": {"vacuum_step_hafnia_less_silica_eV": -1.761, "slab_gap_eV": 4.08, "highest_filled_state_shares": {"Si": 0.0, "O": 0.96, "Hf": 0.03, "P": 0.01, "Nd": 0.01}, "lowest_empty_state_shares": {"Si": 0.0, "O": 0.42, "Hf": 0.58, "P": 0.0, "Nd": 0.0}, "threshold_shift_V": -0.261, "largest_force_left_eV_per_angstrom": 0.083, "dopants": {"Nd": {"effective_coordination_number": 3.74, "oxygen_bond_angstrom": 2.283, "share_of_its_oxygens_on_Si": 0.25, "share_of_its_oxygens_on_Hf": 0.12}, "P": {"effective_coordination_number": 3.95, "oxygen_bond_angstrom": 1.54, "share_of_its_oxygens_on_Si": 0.08, "share_of_its_oxygens_on_Hf": 0.71}}, "Si_O_Si_bridges": 46, "oxygens_on_one_Si": 4, "O_O_bonds": 0}, "structure_from_the_learned_potentials": {"cell_angstrom": [10.5, 10.5, 30.0], "elements": "Si O Si O Si O Si Si O O O Si O Si O O O Si O O O O Si O Si O O O O Si O O O O O O Si Si Si Si Si O O O O O Si O O O O O O O O O Si O O O Si Si O O O Si O Si O O Si Si O O Hf Hf O O Hf O Hf O O O O Hf Hf O Hf O Hf O O Hf O O O O O Hf O Hf O O O O Hf O O O O Hf O O Hf O O Hf Hf O O Hf O Hf Hf O Hf O O O Hf O O O Hf O O O O O O Hf Hf O O O O P O P O P O O Nd P O O O O O O O Nd P O O P O O", "tags": "01010000111111011111110110011001001011101000011110000010000101001101001012122112212112211222111221112121111122121111221112221212122122122212122211111111111111111111111111", "positions_angstrom": [[3.743, 9.258, 7.205], [5.425, 2.514, 11.084], [0.996, 9.025, 6.363], [3.426, 1.205, 10.281], [5.669, 6.847, 7.371], [3.729, 0.395, 7.418], [1.188, 6.043, 6.044], [9.689, 3.949, 5.812], [8.617, 9.506, 12.705], [1.778, 7.912, 12.606], [9.41, 4.043, 12.3], [8.736, 1.161, 9.259], [1.367, 7.538, 10.123], [1.653, 4.003, 10.68], [6.398, 7.084, 8.796], [8.161, 6.128, 13.479], [5.326, 1.164, 13.487], [8.812, 5.569, 12.143], [0.418, 4.446, 9.714], [8.893, 10.276, 10.086], [7.45, 2.318, 12.618], [1.285, 2.43, 11.126], [3.985, 4.706, 6.165], [9.774, 1.382, 12.93], [1.999, 0.938, 10.95], [5.349, 4.508, 5.239], [6.988, 3.467, 7.073], [8.933, 2.281, 10.422], [2.119, 0.234, 12.385], [10.188, 5.199, 8.478], [9.614, 4.097, 7.44], [0.467, 9.683, 13.984], [8.946, 6.193, 8.762], [3.477, 3.138, 6.403], [1.791, 5.315, 11.675], [4.702, 2.614, 8.485], [6.126, 1.485, 12.154], [7.911, 9.609, 11.185], [4.224, 2.583, 10.015], [4.295, 1.884, 7.101], [8.934, 2.522, 12.038], [2.595, 9.152, 6.055], [4.532, 5.652, 7.415], [8.241, 4.316, 5.107], [0.747, 9.041, 7.974], [3.179, 3.833, 10.143], [1.135, 6.816, 11.562], [5.427, 8.206, 13.4], [7.754, 8.112, 10.634], [8.18, 1.117, 6.069], [0.695, 7.567, 5.696], [9.844, 1.242, 8.078], [0.072, 10.287, 5.875], [0.232, 5.026, 5.226], [1.394, 10.23, 10.052], [2.716, 5.594, 5.64], [6.854, 4.629, 5.921], [5.634, 1.477, 6.288], [7.288, 1.22, 8.479], [6.631, 0.092, 11.386], [9.772, 1.103, 6.427], [9.584, 10.447, 13.649], [5.046, 8.304, 6.868], [3.22, 8.6, 8.598], [7.733, 5.597, 10.894], [7.706, 6.743, 9.729], [6.85, 6.189, 6.431], [1.716, 8.852, 9.237], [0.929, 5.877, 7.655], [10.278, 2.436, 5.628], [1.89, 9.4, 13.244], [7.044, 1.832, 6.983], [2.029, 5.709, 18.382], [2.916, 3.051, 22.88], [1.395, 1.351, 17.799], [1.667, 6.543, 24.467], [5.771, 4.798, 24.891], [4.764, 9.96, 18.95], [1.159, 9.928, 20.948], [0.521, 4.794, 24.893], [1.668, 3.046, 24.467], [9.794, 1.492, 21.315], [8.166, 3.045, 22.881], [3.309, 8.393, 17.584], [4.61, 4.73, 21.292], [9.579, 8.294, 23.363], [6.918, 3.046, 24.467], [2.693, 3.128, 17.767], [0.851, 2.899, 20.96], [0.523, 8.294, 24.887], [4.33, 8.298, 23.362], [5.445, 10.047, 23.077], [1.985, 4.66, 20.654], [3.699, 4.604, 19.373], [7.971, 3.009, 19.439], [0.523, 1.296, 24.89], [8.165, 6.549, 22.88], [7.107, 1.239, 20.948], [4.542, 5.194, 17.22], [3.044, 6.545, 16.675], [2.964, 4.799, 24.839], [5.876, 6.472, 20.823], [0.193, 6.542, 23.077], [9.94, 4.877, 21.084], [5.257, 8.338, 21.331], [9.993, 8.226, 21.263], [5.751, 10.208, 20.75], [10.21, 10.132, 19.495], [0.196, 3.046, 23.076], [2.914, 10.045, 22.879], [8.423, 0.825, 17.467], [9.58, 4.794, 23.364], [7.554, 9.766, 19.691], [5.029, 3.163, 19.26], [8.683, 1.146, 19.667], [4.682, 1.304, 21.299], [8.215, 1.299, 24.838], [1.666, 10.044, 24.464], [8.982, 8.445, 19.451], [2.082, 8.174, 20.901], [8.78, 10.349, 15.14], [9.58, 1.296, 23.363], [5.772, 1.296, 24.892], [6.916, 6.547, 24.466], [6.096, 2.995, 20.873], [2.965, 8.296, 24.837], [1.084, 6.515, 21.099], [2.964, 1.298, 24.832], [7.722, 6.934, 19.826], [8.212, 4.797, 24.835], [4.33, 4.797, 23.363], [7.073, 4.796, 21.007], [8.215, 8.296, 24.839], [8.164, 10.048, 22.881], [8.456, 4.912, 19.524], [5.444, 3.046, 23.078], [2.915, 6.546, 22.88], [5.773, 8.299, 24.89], [0.251, 2.346, 19.072], [0.191, 10.045, 23.077], [2.208, 4.818, 15.86], [4.332, 1.296, 23.361], [6.918, 10.046, 24.468], [5.444, 6.548, 23.076], [4.546, 6.389, 19.428], [6.424, 6.084, 15.875], [10.054, 6.589, 11.788], [0.58, 6.136, 17.951], [3.818, 7.284, 15.043], [2.44, 3.354, 16.203], [0.889, 6.954, 16.708], [4.49, 8.586, 14.523], [0.21, 0.052, 16.759], [1.884, 1.286, 21.046], [5.33, 1.433, 15.698], [9.212, 10.271, 16.706], [6.956, 5.135, 18.085], [2.224, 10.197, 19.008], [0.149, 7.033, 19.173], [3.226, 9.462, 14.189], [6.225, 3.555, 16.263], [8.868, 8.844, 17.191], [5.314, 9.318, 15.585], [7.415, 7.721, 14.72], [3.474, 9.799, 18.151], [3.347, 0.42, 17.081], [3.568, 2.794, 15.372], [6.092, 4.947, 16.842], [1.192, 2.446, 16.062], [10.006, 5.071, 17.927]]}, "structure_after_r2SCAN": {"cell_angstrom": [10.5, 10.5, 30.0], "elements": "Si O Si O Si O Si Si O O O Si O Si O O O Si O O O O Si O Si O O O O Si O O O O O O Si Si Si Si Si O O O O O Si O O O O O O O O O Si O O O Si Si O O O Si O Si O O Si Si O O Hf Hf O O Hf O Hf O O O O Hf Hf O Hf O Hf O O Hf O O O O O Hf O Hf O O O O Hf O O O O Hf O O Hf O O Hf Hf O O Hf O Hf Hf O Hf O O O Hf O O O Hf O O O O O O Hf Hf O O O O P O P O P O O Nd P O O O O O O O Nd P O O P O O", "tags": "01010000111111011111110110011001001011101000011110000010000101001101001012122112212112211222111221112121111122121111221112221212122122122212122211111111111111111111111111", "positions_angstrom": [[3.743, 9.258, 7.205], [5.434, 2.513, 11.042], [0.996, 9.025, 6.363], [3.408, 1.211, 10.314], [5.669, 6.847, 7.371], [3.729, 0.395, 7.418], [1.188, 6.043, 6.044], [9.689, 3.949, 5.812], [8.568, 9.448, 12.589], [1.64, 7.916, 12.597], [9.305, 3.999, 12.335], [8.729, 1.145, 9.253], [1.348, 7.527, 10.109], [1.643, 4.004, 10.682], [6.398, 7.084, 8.796], [8.133, 6.146, 13.458], [5.16, 1.02, 13.33], [8.752, 5.536, 12.134], [0.418, 4.446, 9.706], [8.877, 10.229, 10.016], [7.364, 2.217, 12.627], [1.259, 2.437, 11.111], [3.985, 4.706, 6.165], [9.683, 1.339, 12.941], [1.962, 0.946, 10.946], [5.349, 4.508, 5.239], [6.988, 3.467, 7.073], [8.897, 2.238, 10.444], [1.975, 0.246, 12.388], [10.188, 5.199, 8.478], [9.614, 4.097, 7.44], [0.32, 9.667, 14.002], [8.946, 6.193, 8.762], [3.477, 3.138, 6.403], [1.768, 5.314, 11.679], [4.702, 2.614, 8.485], [6.06, 1.412, 12.082], [7.872, 9.574, 11.097], [4.209, 2.584, 10.012], [4.295, 1.884, 7.101], [8.844, 2.478, 12.06], [2.595, 9.152, 6.055], [4.532, 5.652, 7.415], [8.241, 4.316, 5.107], [0.747, 9.041, 7.974], [3.17, 3.833, 10.145], [1.072, 6.795, 11.536], [5.215, 8.096, 13.402], [7.728, 8.068, 10.603], [8.18, 1.117, 6.069], [0.695, 7.567, 5.696], [9.844, 1.242, 8.078], [0.072, 10.287, 5.875], [0.232, 5.026, 5.226], [1.402, 10.225, 10.037], [2.716, 5.594, 5.64], [6.854, 4.629, 5.921], [5.634, 1.477, 6.288], [7.288, 1.22, 8.479], [6.586, 0.05, 11.279], [9.772, 1.103, 6.427], [9.43, 10.384, 13.592], [5.046, 8.304, 6.868], [3.22, 8.6, 8.598], [7.683, 5.549, 10.875], [7.693, 6.704, 9.721], [6.85, 6.189, 6.431], [1.715, 8.842, 9.237], [0.929, 5.877, 7.655], [10.278, 2.436, 5.628], [1.725, 9.406, 13.226], [7.044, 1.832, 6.983], [1.46, 5.498, 18.086], [2.187, 2.778, 22.62], [0.886, 1.203, 17.604], [0.938, 6.27, 24.207], [5.041, 4.524, 24.631], [4.135, 9.667, 18.762], [0.504, 9.717, 20.712], [-0.208, 4.521, 24.633], [0.939, 2.772, 24.207], [9.154, 1.223, 21.066], [7.436, 2.771, 22.621], [2.672, 8.167, 17.346], [3.945, 4.471, 21.037], [8.85, 8.02, 23.103], [6.188, 2.772, 24.207], [2.156, 2.957, 17.451], [0.211, 2.68, 20.738], [-0.206, 8.021, 24.627], [3.601, 8.024, 23.102], [4.715, 9.774, 22.817], [1.33, 4.433, 20.369], [3.083, 4.381, 19.101], [7.322, 2.726, 19.188], [-0.206, 1.022, 24.63], [7.435, 6.275, 22.62], [6.452, 0.979, 20.712], [3.991, 5.037, 16.884], [2.464, 6.33, 16.359], [2.234, 4.526, 24.579], [5.262, 6.207, 20.584], [-0.536, 6.269, 22.817], [9.284, 4.593, 20.845], [4.614, 8.056, 21.102], [9.289, 7.905, 21.017], [5.117, 9.928, 20.539], [9.549, 9.853, 19.297], [-0.534, 2.772, 22.816], [2.185, 9.772, 22.619], [7.867, 0.582, 17.262], [8.851, 4.52, 23.104], [6.914, 9.488, 19.462], [4.394, 2.917, 18.998], [8.025, 0.874, 19.438], [4.023, 1.023, 21.049], [7.485, 1.026, 24.578], [0.937, 9.771, 24.204], [8.339, 8.169, 19.202], [1.395, 7.939, 20.682], [8.442, 10.188, 14.96], [8.851, 1.023, 23.103], [5.043, 1.022, 24.632], [6.187, 6.273, 24.206], [5.433, 2.726, 20.626], [2.236, 8.022, 24.577], [0.399, 6.28, 20.852], [2.235, 1.024, 24.572], [7.089, 6.647, 19.552], [7.482, 4.524, 24.575], [3.601, 4.524, 23.104], [6.433, 4.514, 20.731], [7.486, 8.023, 24.579], [7.435, 9.774, 22.621], [7.814, 4.619, 19.239], [4.715, 2.773, 22.818], [2.186, 6.273, 22.62], [5.044, 8.025, 24.63], [-0.322, 2.145, 18.843], [-0.538, 9.771, 22.817], [1.653, 4.601, 15.521], [3.603, 1.022, 23.101], [6.189, 9.773, 24.208], [4.714, 6.274, 22.816], [3.99, 6.125, 19.149], [5.977, 5.836, 15.578], [9.999, 6.519, 11.71], [0.0, 5.916, 17.684], [3.459, 7.186, 14.905], [1.856, 3.134, 15.878], [0.282, 6.711, 16.42], [4.248, 8.461, 14.502], [-0.292, -0.164, 16.688], [1.249, 1.058, 20.785], [4.714, 1.231, 15.465], [8.724, 10.068, 16.528], [6.374, 4.84, 17.788], [1.611, 9.972, 18.79], [-0.428, 6.826, 18.896], [3.075, 9.456, 14.162], [5.595, 3.319, 15.955], [8.325, 8.619, 16.923], [5.042, 9.142, 15.616], [7.114, 7.552, 14.71], [2.858, 9.555, 17.938], [2.802, 0.205, 16.891], [2.943, 2.526, 15.032], [5.529, 4.722, 16.52], [0.593, 2.239, 15.826], [9.426, 4.85, 17.693]]}, "notes_on_the_results": {"known_limit": "Where our DFT code holds a lanthanide's 4f shell in the core, it uses pslibrary's PAW files with an added f projector. That projector was set by agreement with VASP, so a repeat in VASP isn't wholly independent. "}, "run_times": ["melt and quench of 2 cells with the learned potential PET-MAD, 64 runs (170 atoms): 2,519 to 5,143 s each on 4 vCPUs (AMD EPYC, Intel Xeon).", "r²SCAN relaxation in our DFT code, 127 runs (170 atoms): 147 to 1,183 s each on 16 vCPUs (AMD EPYC, Intel Xeon).", "HSE06 single point in our DFT code, 4 runs (170 atoms): 701 to 963 s each on 16 vCPUs (Intel Xeon).", "r²SCAN relaxation in our DFT code (170 atoms): 905 s on 16 vCPUs (Intel Xeon)."]}